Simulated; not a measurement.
{"formula": "CsRbTl2Br8", "space_group": "I-4", "property": "refractive index and optical absorption", "method": {"name": "r²SCAN+rVV10 by independent particles, moved to HSE06's gap, without excitons, local fields, phonons or spin–orbit coupling", "program": "dft", "known_error": "In our tests on 54 crystals with direct gaps over 1.2 eV, it missed the refractive index measured below the gap by 3% on average, while Abbe numbers were about a quarter too high, and absorption near the edge was often only half the measured."}, "notes": ["If p, d or f levels of Tl form a band edge, spin–orbit coupling mixes them, which can shrink the spread between polarisations.", "The onsets share the error of HSE06's gap. In our tests on 150 semiconductors to which it gave 1 to 4 eV, HSE06 missed the measured gap by 0.3 eV on average, and was up to about 1 eV too narrow in ionic ones.", "The remaining notes are on the crystal's structure and ground state.", "The gap of a halide in r²SCAN+rVV10 is typically 25 to 35% too narrow, by our tests."], "caution": "Some of these results are doubtful; see the notes after them.", "values": {"refractive_index_at_long_wavelengths": 1.87, "electronic_permittivity": 3.48, "refractive_index_at_589_nm": 1.96, "refractive_index_at_589_nm_by_polarisation": {"across c": 1.96, "along c": 1.94}, "birefringence_at_long_wavelengths": 0.022, "birefringence_at_589_nm": 0.028, "abbe_number": 11, "onset_of_direct_absorption_at_1_per_μm_eV": 3.0, "onset_above_band_gap_eV": 0.03, "onset_of_direct_absorption_at_10_per_μm_eV": 3.34, "direct_absorption_at_589_nm_per_μm": 0, "efficiency_of_an_ideal_solar_cell_0.5_μm_thick_by_direct_absorption_percent": 4.5}, "structure": {"cell": {"a": 7.505, "c": 16.56}, "sites": [["Cs", "2a", 0, 0, 0], ["Rb", "2c", 0, 0.5, 0.25], ["Tl", "2b", 0, 0, 0.5], ["Tl", "2d", 0, 0.5, 0.75], ["Br", "8g", 0.1566, 0.238, 0.4107], ["Br", "8g", 0.1687, 0.7368, 0.8352]], "relaxed_in": "r²SCAN+rVV10", "starting_structure": "a calculated one from the Alexandria database"}, "ground_state": {"method": "r²SCAN+rVV10", "program": "dft", "energy_above_hull_meV_per_atom": 23, "magnetic_order": "none"}, "notes_on_the_results": {"notes": ["Every transition is moved up by 0.76 eV, which makes the least direct gap 2.98 eV, as in HSE06. That is also its band gap.", "The transition across r²SCAN+rVV10's least direct gap, at Γ, is allowed: its Kane energy 2|p|²/m is 1.01 eV, as a mean over polarisations (1.5 across c and 0.00 along c). That is summed over the 2 transitions within about 0.03 eV of the lowest.", "Some polarisation reaches 1 per μm at 2.99 eV, and at 3.11 eV all of them do, a spread of 0.12 eV. By axis, it is first reached at 2.99 eV across c and 3.11 eV along c.", "Up to 10 eV, the mean ε₂, smoothed by 0.1 eV, has peaks of 2.7 at 4.2 eV, 4.0 at 5.2 eV and 4.7 at 8.2 eV.", "Sunlight (AM1.5G) offers 2.0 mA/cm² above the band gap of 2.98 eV, of which a film 500 nm thick on a mirror, with no reflection at its front, absorbs 1.8. With only the radiative loss of a perfect absorber with that gap, a film's efficiency would be 4.5%.", "Spin–orbit coupling, which is left out, narrows the least direct gap by 0.12 eV, and may move the onsets by as much."]}, "run_times": {"this_property": ["HSE06 single point with band energies (12 atoms, 3×3×3 k-mesh, bands at 5 k-points): 15 s on 16 vCPUs (AMD EPYC).", "r²SCAN+rVV10 single point with independent-particle optics (12 atoms, 36 k-points, 18-point k-mesh for the optics, 129 bands, k·p interpolation between the k-points): 64 s on 4 vCPUs (Intel Xeon).", "r²SCAN+rVV10 single point with independent-particle optics (12 atoms, 36 k-points, 1 k-point for the optics, 26 empty bands): 72 s on 4 vCPUs (Intel Xeon).", "Together these used 13 vCPU-minutes."]}}